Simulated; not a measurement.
{"formula": "Sr2MgAg3Al4", "space_group": "P-4m2", "property": "relaxed structure and formation energy", "method": {"name": "r²SCAN", "program": "dft", "known_error": "On alloys and other crystals with few anions or none in our tests, it missed measured formation enthalpies by 0.05 eV per atom and volumes by 1.5% on average. Its competing phases and elements may have used any of our builds. Put on one zero, their energies agreed within 0.13 meV per atom in nine of ten, but about one magnetic run in fifty ended in another state."}, "notes": ["A learned potential took the relaxation's first steps, and DFT finished it. No distortion of lower symmetry was looked for, except any that an order of spins or orbitals brings, so the crystal may be unstable against one.", "The hull is built from a list of measured and predicted phases of these elements, in the same method. Most of those were relaxed by a learned potential and then loosely by DFT, which in a few left the potential's cell as it was.", "In our tests the cohesive energies of 22 transition metals missed by 0.4 eV per atom on average, and a compound carries its elements' errors in proportion.", "The states at the Fermi level are averaged over about 0.1 eV.", "A label such as Ag1 counts that element's sites, in the structure's order.", "The formation energy is relative to fcc Sr (ferromagnetic in r²SCAN, unlike the real metal; the moments lower that metal by about 8 meV per Sr atom), hcp Mg, fcc Ag and fcc Al.", "Our list of phases has no other structure of this formula, so none was compared."], "structure": {"cell": {"a": 4.437, "c": 11.494}, "sites": [["Sr", "2g", 0, 0.5, 0.2574], ["Mg", "1a", 0, 0, 0], ["Ag", "1b", 0.5, 0.5, 0], ["Ag", "2g", 0, 0.5, 0.6272], ["Al", "1c", 0.5, 0.5, 0.5], ["Al", "1d", 0, 0, 0.5], ["Al", "2g", 0, 0.5, 0.8561]], "relaxed_in": "r²SCAN", "before_relaxation": {"source": "a calculated one from the Alexandria database", "space_group": "P-4m2", "cell": {"a": 4.409, "c": 11.793}, "sites": [["Sr", "2g", 0, 0.5, 0.2585], ["Mg", "1a", 0, 0, 0], ["Ag", "1b", 0.5, 0.5, 0], ["Ag", "2g", 0, 0.5, 0.6299], ["Al", "1c", 0.5, 0.5, 0.5], ["Al", "1d", 0, 0, 0.5], ["Al", "2g", 0, 0.5, 0.8541]]}}, "values": {"formation_energy_eV_per_atom": -0.216, "energy_above_hull_meV_per_atom": 67, "cohesive_energy_eV_per_atom": 3.04, "band_gap_eV": 0.0, "states_at_fermi_level_per_eV_per_atom": 0.51, "unenhanced_sommerfeld_coefficient_mJ_per_K2_per_mol_of_atoms": 1.21, "density_g_per_cm3": 4.63, "volume_Å3_per_atom": 22.63, "magnetic_order": "none", "dimensions_of_bonding": 3, "is_polar": false, "nearest_neighbours_Å": {"Ag–Al": 2.63, "Mg–Al": 2.77, "Sr–Al": 3.4}, "neighbours": {"Sr": "8 Al (4 at 3.40 and 4 at 3.56 Å), 6 Ag (4 at 3.41 and 2 at 3.70 Å) and 2 Mg at 3.70 Å", "Mg": "4 Al at 2.77 Å, 4 Ag at 3.14 Å and 4 Sr at 3.70 Å [distorted cuboctahedron]", "Ag1": "4 Al at 2.77 Å, 4 Mg at 3.14 Å and 4 Sr at 3.70 Å [distorted cuboctahedron]", "Ag2": "5 Al (1 at 2.63 and 4 at 2.66 Å) and 4 Sr at 3.41 Å", "Al1 and Al2": "4 Ag at 2.66 Å, 4 Al at 3.14 Å and 4 Sr at 3.56 Å [distorted cuboctahedron]", "Al3": "3 Ag (1 at 2.63 and 2 at 2.77 Å), 2 Mg at 2.77 Å and 4 Sr at 3.40 Å"}, "lowest_mixture_of_other_formulas": [{"formula": "SrAg2Al3", "space_group": "P6/mmm", "share_of_atoms": 0.66, "formation_energy_eV_per_atom": -0.302, "structure_is_from": "Alexandria"}, {"formula": "SrMg4Ag2", "space_group": "P4_2/mnm", "share_of_atoms": 0.175, "formation_energy_eV_per_atom": -0.2, "structure_is_from": "Alexandria"}, {"formula": "SrAl2", "space_group": "Imma", "share_of_atoms": 0.105, "formation_energy_eV_per_atom": -0.3, "structure_is_from": "the Materials Project"}, {"formula": "SrAg", "space_group": "Pnma", "share_of_atoms": 0.06, "formation_energy_eV_per_atom": -0.289, "structure_is_from": "the Materials Project"}], "energy_above_that_mixture_meV_per_atom": 67}, "notes_on_the_results": {"notes": ["No lower state came from starting with parallel or opposed spins."]}, "run_times": {"relaxation_and_ground_state": ["The learned potential PET-MAD, first guess at the structure, which DFT may not use (10 atoms): 17 s on 4 vCPUs (Intel Xeon).", "r²SCAN single point, 11 runs: from 10 s (10 atoms, 128 k-points, light settings) to 40 s (20 atoms, 64 k-points, spin-polarised, light settings) on 4 vCPUs (AMD EPYC), summing to 4.0 min.", "r²SCAN single point (20 atoms, 64 k-points, spin-polarised, light settings): 20 s on 16 vCPUs (AMD EPYC).", "r²SCAN relaxation, 2 runs (10 atoms): 10 s (196 k-points, 5 steps) and 11 s (384 k-points, 4 steps) on 16 vCPUs (AMD EPYC).", "r²SCAN single point with band energies (10 atoms, 196 k-points, bands at 121 k-points): 13 s on 16 vCPUs (AMD EPYC).", "Together these used 31 vCPU-minutes."]}}